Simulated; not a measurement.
{"formula": "CuCl", "space_group": "Pa-3", "property": "electric field gradients and quadrupole couplings", "method": {"name": "r²SCAN", "program": "dft", "known_error": "In our tests on 74 crystals, 83 quadrupole couplings of various elements lay typically 10% from the measured ones, and within 25% four times in five, though small ones can be far off."}, "notes": ["The gradients are for atoms at rest. Vzz is the tensor's principal value of largest size. A coupling is the size of eQVzz/h, for the isotope's tabulated quadrupole moment Q (Stone, IAEA, INDC(NDS)-0833, 2021).", "The remaining notes are on the crystal's structure and ground state.", "Another structure of this formula, one from Alexandria in space group I4/m, lies 49 meV per atom below the crystal.", "A real form can lie above another if it is made at high pressure or temperature. DFT can also misrank two forms, as r²SCAN puts rutile above anatase, and hcp Co above bcc.", "r²SCAN binds monovalent Cu in halides too weakly against divalent Cu and the metal, by 0.3 to 0.5 eV for each Cu atom in our tests against measurement. So it makes the real CuCl, CuBr and CuI unstable, and halides with less Cu too stable.", "r²SCAN puts Cu's and Ag's filled d levels too high, so such a compound's gap is typically 1 to 2 eV too narrow, and can close."], "values": {"sites": {"Cu": {"Vzz_1e21_V_per_m2": 5.06, "asymmetry": 0.0, "Vzz_axis": "along ⟨111⟩ (towards a neighbouring Cl)", "isotope": "63Cu", "quadrupole_coupling_size_MHz": 26.9, "highest_NQR_line_MHz": 13.4}, "Cl": {"Vzz_1e21_V_per_m2": -7.28, "asymmetry": 0.0, "isotope": "35Cl", "quadrupole_coupling_size_MHz": 14.4, "highest_NQR_line_MHz": 7.19}}}, "structure": {"cell": {"a": 6.513}, "sites": [["Cu", "8c", 0.1188, 0.1188, 0.1188], ["Cl", "8c", 0.3432, 0.3432, 0.3432]], "relaxed_in": "r²SCAN", "starting_structure": "a calculated one from the Materials Project"}, "ground_state": {"method": "r²SCAN", "program": "dft", "energy_above_hull_meV_per_atom": 77, "magnetic_order": "none"}, "notes_on_the_results": {"notes": ["Among the atoms of Cu, Vzz lies along 4 different directions.", "By Löwdin's projections, Cu's d orbitals hold 9.88 electrons, and dxy + dx²−y² − (dxz + dyz)/2 − dz² is +0.03, with z along the axis of Vzz. These counts move charge from anions to cations, so they compare only between sites with like neighbours, and to about 0.03 electron. A positive imbalance makes Vzz more positive, but uneven p orbitals, which aren't counted, often outweigh it."]}, "run_times": {"this_property": ["r²SCAN single point with electric field gradients (16 atoms, 128 k-points): 10 s on 4 vCPUs (AMD EPYC).", "r²SCAN single point (16 atoms, 128 k-points): 14 s on 4 vCPUs (AMD EPYC).", "Together these used 96 vCPU-seconds."]}}